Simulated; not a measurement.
{"formula": "Pt2RhSn", "space_group": "P4/mmm", "property": "electron–phonon coupling and superconductivity", "method": {"name": "Harmonic phonons and their coupling to the electrons by linear response in r²SCAN, without spin–orbit coupling, and then the isotropic Eliashberg equations, with an assumed μ* of 0.13, the conventional value (arXiv:cond-mat/9604124), which we take at the phonons' root mean square energy", "program": "dft", "known_error": "In our tests on 39 superconductors it gave 0.3 to 5.5 times the measured transition temperature, and typically 1.3 times, on 20 its λ was typically 1.5 times the value inferred from experiment, and a few metals that hardly superconduct, or don't, got transitions of up to 12 K."}, "notes": ["The mesh of phonons stands for a supercell 12 Å wide. The electrons' smearing of 0.4 eV, with which the phonons were calculated, can hide a weak charge-density wave. For the sums over the Fermi surface, the phonons and their coupling were interpolated onto a much denser mesh.", "Spin–orbit coupling is left out, which may matter with Pt.", "A transition temperature of zero means that none was found down to 0.1 K.", "Our own script gets the gap at 0 K, which is Δ and not 2Δ, from the isotropic transition by Mitrović's fit, the coherence length from that gap, and the penetration depth from λ and the plasma energy, as means over directions for a crystal without defects."], "caution": "Some of these results are doubtful; see the notes after them.", "structure": {"cell": {"a": 3.953, "c": 4.057}, "sites": [["Pt", "2e", 0, 0.5, 0.5], ["Rh", "1a", 0, 0, 0], ["Sn", "1c", 0.5, 0.5, 0]], "relaxed_in": "r²SCAN", "starting_structure": "a calculated one from the Open Quantum Materials Database"}, "values": {"electron_phonon_coupling_lambda": 0.4, "lambda_by_the_element_that_moves": {"Pt": 0.24, "Rh": 0.08, "Sn": 0.08}, "three_lowest_branches_share_of_lambda_percent": 41, "most_strongly_coupled_share_of_the_zone_that_gives_half_of_lambda_percent": 41, "superconducting_temperature_K": 0.25, "superconducting_temperature_at_other_mu_star_K": {"0.10": 0.58, "0.16": 0}, "superconducting_temperature_anisotropic_K": 0.37, "superconducting_temperature_by_mcmillans_formula_K": 0.28, "superconducting_temperature_by_allen_and_dynes_formula_K": 0.28, "superconducting_gap_meV": 0.038, "london_penetration_depth_nm": 70, "coherence_length_nm": 1300, "sommerfeld_coefficient_with_phonon_enhancement_mJ_per_K2_per_mol_of_formula_units": 9.0, "states_of_both_spins_at_fermi_level_per_eV_per_atom": 0.68, "plasma_energy_eV": 3.4, "root_mean_square_fermi_speed_1e6_m_per_s": 0.32, "coupling_weighted_logarithmic_mean_phonon_energy_meV": 12, "coupling_weighted_root_mean_square_phonon_energy_meV": 14, "lambda_times_mean_square_phonon_energy_meV2": 76, "phonon_energy_below_which_half_of_lambda_lies_meV": 12, "highest_phonon_energy_meV": 25}, "ground_state": {"method": "r²SCAN", "program": "dft", "energy_above_hull_meV_per_atom": 0, "magnetic_order": "none"}, "notes_on_the_results": {"notes": ["The anisotropic transition temperature is from equations that let the gap vary over the Fermi surface, and follow the density of states away from the Fermi level. At a quarter of that temperature, the middle 90% of the states at the Fermi level have gaps of 0.027 to 0.066 meV, a spread of 77% of their mean. With a transition under 1 K, that spread is unsure, and isn't among the values.", "With an eighth of the points on the mesh for the Fermi surface, λ comes out within 1%, and the transition within 0.1 K. The full mesh's density of states is within 3% of the converged one. The phonons' own mesh wasn't refined. The phonons were calculated directly at none of the wavevectors that would double the primitive cell, so an instability there could be missed."]}, "run_times": {"this_property": ["r²SCAN single point (4 atoms, 128 k-points): 4 s on 4 vCPUs (Intel Xeon).", "r²SCAN relaxation (4 atoms, 588 k-points, 3 steps): 7 s on 4 vCPUs (Intel Xeon).", "r²SCAN relaxation (4 atoms, 3,168 k-points, 3 steps): 8 s on 16 vCPUs (Intel Xeon).", "r²SCAN DFPT electron–phonon coupling with its ground state, Boltzmann resistivity and Eliashberg equations (4 atoms, 9×9×9 k-mesh, 3×3×3 q-mesh, 22×22×22 fine k- and q-mesh): 3.7 min on 60 vCPUs (Intel Xeon).", "Together these used 3.7 vCPU-hours."]}}